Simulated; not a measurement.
{"formula": "Sr2Cu3AuGa4", "space_group": "P-4m2", "property": "orbital make-up of the electronic states", "method": {"name": "r²SCAN, with Löwdin's projections of the states", "program": "our DFT code", "known_error": "In our tests on 61 crystals, our DFT code and VASP agreed within 0.05 eV on a centre and 1 point on a share nine times in ten, but another choice of orbitals often changes a share by 10 to 60% of itself, and typically moves a centre by 0.1 eV, or by 0.3 for an early metal's d and 0.7 for a metal's p."}, "notes": ["Our DFT code projects the states on free atoms' orbitals, made orthogonal by Löwdin's method, and our own script averages over energy, so counts and shares are approximate.", "A shell's centre is the mean energy of the middle 80% of its filled states, over all its element's atoms, and its marks are the means around their 10% and 90% points. Its count includes its share of the bonds, so a formally empty shell has one too.", "Energies are from the Fermi level, and states are counted down to −12 eV, or −17 for Ga 4s and Ga 4p. A shell may have gaps between its marks, so its centre is a mean and needn't be a level. Weight in a distant band can pull a mark far out, and the centre too.", "Densities of states are of both spins, and are converged to about 5%, except beside narrow peaks and in dips. Those at the Fermi level are averaged over about 0.1 eV, so beside a steep edge they take in its tail.", "The rest of the states lies in shells that aren't named, such as most elements' outer s, or in no orbital, as between the atoms. Most metals' empty p shells aren't projected on, so their neighbours' counts and shares take in part of that weight.", "The empty d shell of Sr is projected on for the shares, and not for the counts.", "The d shell of Sr is wide enough to take in part of the neighbours' states, so its weight at the Fermi level can be too high.", "These states are calculated without spin–orbit coupling, which would split Au 5d."], "structure": {"cell": {"a": 4.319, "c": 10.382}, "sites": [["Sr", "2g", 0, 0.5, 0.2529], ["Cu", "1a", 0, 0, 0], ["Cu", "2g", 0, 0.5, 0.6247], ["Au", "1b", 0.5, 0.5, 0], ["Ga", "1c", 0.5, 0.5, 0.5], ["Ga", "1d", 0, 0, 0.5], ["Ga", "2g", 0, 0.5, 0.868]], "relaxed_in": "r²SCAN", "starting_structure": "a calculated one from the Alexandria database"}, "values": {"filled_shells": {"Cu 3d": {"electrons_per_atom": 9.7, "centre_eV": -3.14, "lower_mark_eV": -3.8, "upper_mark_eV": -2.5}, "Au 5d": {"electrons_per_atom": 9.6, "centre_eV": -5.14, "lower_mark_eV": -6.2, "upper_mark_eV": -3.6}, "Ga 4s": {"electrons_per_atom": 1.4, "centre_eV": -6.17, "lower_mark_eV": -8.6, "upper_mark_eV": -1.6}, "Ga 4p": {"electrons_per_atom": 2.6, "centre_eV": -2.5, "lower_mark_eV": -6.2, "upper_mark_eV": -0.3}}, "states_at_the_fermi_level_per_eV_per_atom": 0.43, "mean_states_per_eV_per_atom_in_ranges_from_the_fermi_level": {"−1.5 to 0 eV": 0.46, "−0.3 to 0 eV": 0.48, "0 to 0.3 eV": 0.41, "0 to 1.5 eV": 0.37}, "shares_at_the_fermi_level_percent": {"Ga 4p": 52, "Sr 4d": 23, "Cu 3d": 8, "Ga 4s": 5, "Au 5d": 3, "the rest": 9}, "states_at_the_fermi_level_per_eV_per_atom_of_its_element": {"Sr 4d": 0.51, "Cu 3d": 0.11, "Au 5d": 0.11, "Ga 4s": 0.05, "Ga 4p": 0.57}}, "ground_state": {"method": "r²SCAN", "program": "our DFT code", "energy_above_hull_meV_per_atom": 65, "magnetic_order": "none"}, "notes_on_the_results": {"notes": ["Within 1.5 eV of the Fermi level the density of states, per eV and atom and averaged over about 0.1 eV, is highest (0.55) at −0.40 eV. Within 1.5 eV of the Fermi level it is lowest (0.30) at the upper end of that range."]}, "run_times": {"this_property": ["Our DFT code, r²SCAN single point with density of states, 2 runs (10 atoms, 256 k-points, 1,575-point k-mesh for the density of states): 34 to 36 s each on 16 vCPUs (AMD EPYC).", "Of these, the runs added for the analysis of the shells (methods run: r²SCAN) used 9.6 vCPU-minutes.", "Of these, the runs added for the analysis of the Fermi level (methods run: r²SCAN) used 9.1 vCPU-minutes.", "A calculation may also rest on runs that weren't added for it."]}}